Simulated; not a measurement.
{"formula": "Ba3BiO6", "space_group": "P2_1/c", "property": "band gap", "method": {"name": "HSE06, without phonons or spin–orbit coupling", "program": "dft", "known_error": "In our tests HSE06 and r²SCAN disagreed on which magnets are half-metals, as on Co₂MnSi and Co₂FeSi, and we have no test of one spin's gap against measurement."}, "notes": ["HSE06 exaggerates a metal's splitting of the spins, and can make a half-metal of one that really has no such gap, or no moments.", "The calculation keeps the crystal's symmetry, so it could miss a gap that needs orbitals or charges to order, or atoms to pair.", "The remaining notes are on the crystal's structure and ground state.", "Without a U, r²SCAN can turn an insulating oxide or halide with moments into a metal.", "r²SCAN can give a metal moments that are too large, or that the real one lacks, and can choose the wrong order."], "caution": "The crystal's structure or ground state is in some doubt; see the notes after the results.", "structure": {"cell": {"a": 6.299, "b": 6.513, "c": 10.95, "beta": 125.03}, "sites": [["Ba", "2a", 0, 0, 0], ["Ba", "4e", 0.2613, 0.044, 0.7459], ["Bi", "2d", 0.5, 0, 0.5], ["O", "4e", 0.1753, 0.053, 0.2792], ["O", "4e", 0.2745, 0.6803, 0.0434], ["O", "4e", 0.3908, 0.2374, 0.0664]], "relaxed_in": "r²SCAN", "starting_structure": "a calculated one from the Alexandria database"}, "values": {"band_gap_eV": 0.0, "gap_of_one_spin_eV": 3.84, "sizes_of_the_largest_moments_within_atomic_spheres_μB": {"O": 0.26}}, "ground_state": {"method": "r²SCAN", "program": "dft", "energy_above_hull_meV_per_atom": 70, "band_gap_eV": 0.0, "band_gap_with_spin_orbit_eV": 0.0, "magnetic_order": "ferromagnetic", "kind_of_order_is_decided_in_this_method": false}, "notes_on_the_results": {"notes": ["The bands touch, cross or nearly do, so any gap is under 0.05 eV.", "The band edges aren't followed once the gap has closed, so how far the bands overlap or have crossed is unknown.", "It is a half-metal in HSE06: the majority spin has a gap of 3.84 eV, with the Fermi level about 0.3 eV above the gap's lower edge.", "In r²SCAN it is a half-metal too.", "The remaining notes are on the crystal's structure and ground state.", "The magnetic order is undecided, since the lowest states are too close to rank with confidence."]}, "run_times": {"this_property": ["HSE06 single point with band energies (20 atoms, 54 k-points, bands at 9 k-points, spin-polarised): 9.1 min on 32 vCPUs (AMD EPYC)."]}}